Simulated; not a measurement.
{"series": "Ions by the loss of I from SiI3X, in the gas", "what_changes": "the ligand X", "about": "These values are gathered from the members' own records, and the series may have further members that aren't given here. A pair of members is compared in the methods that have both. The methods disagree on it if two put it in opposite orders, each by more than any stated margin, and it's otherwise too close to tell if one is within that margin. Signs are counted likewise. A percentage is null where the mean size is within the margin. Agreement between methods doesn't show that they're right.", "quantities": [{"quantity": "the threshold at 0 K of dissociative attachment, with the electron on what is lost, in eV", "methods_and_checks": ["A threshold is the least energy that an electron has to bring for the parts at rest, with no barrier or resonance calculated, and a negative one means that the step gives out energy. Single points in PySCF, in a triple-zeta basis with diffuse functions (quadruple zeta for CCSD(T)), on ωB97X-D3(BJ) structures, with a shared spin–orbit shift and, unless the value is vertical, zero-point energy. A member may never have been made. Each ion has the lowest form that any start reached. Other isomers weren't searched for, and may lie lower. Thresholds of attachment aren't checked against measurements."], "members": [{"member": "e⁻ + SiMeI3 → SiMeI2 + I⁻ (X = Me)", "ωB97M-V": 0.11, "PBE0-D3(BJ)": 0.05, "r²SCAN-D4": -0.08, "B2GP-PLYP-D3(BJ)": 0.13, "CCSD(T)": 0.05}, {"member": "e⁻ + SiFI3 → SiFI2 + I⁻ (X = F)", "ωB97M-V": 0.04, "PBE0-D3(BJ)": -0.01, "r²SCAN-D4": -0.13, "B2GP-PLYP-D3(BJ)": 0.06, "CCSD(T)": 0.0}, {"member": "e⁻ + SiClI3 → SiClI2 + I⁻ (X = Cl)", "ωB97M-V": -0.06, "PBE0-D3(BJ)": -0.11, "r²SCAN-D4": -0.25, "B2GP-PLYP-D3(BJ)": -0.03, "CCSD(T)": -0.1}, {"member": "e⁻ + SiBrI3 → SiBrI2 + I⁻ (X = Br)", "ωB97M-V": -0.1, "PBE0-D3(BJ)": -0.15, "r²SCAN-D4": -0.3, "B2GP-PLYP-D3(BJ)": -0.07, "CCSD(T)": -0.15}, {"member": "e⁻ + SiI4 → SiI3 + I⁻ (X = I)", "ωB97M-V": -0.15, "PBE0-D3(BJ)": -0.19, "r²SCAN-D4": -0.35, "B2GP-PLYP-D3(BJ)": -0.12, "CCSD(T)": -0.21}], "agreement": {"margin": 0.05, "all methods": {"on_each_member's_sign": {"agree": 2, "disagree": 2, "too_close_to_tell": 1}, "on_each_pair's_order": {"agree": 7, "disagree": 0, "too_close_to_tell": 3}}, "PBE0-D3(BJ) against ωB97M-V": {"on_each_member's_sign": {"agree": 3, "disagree": 0, "too_close_to_tell": 2}, "on_each_pair's_order": {"agree": 8, "disagree": 0, "too_close_to_tell": 2}, "mean_difference": -0.05, "mean_absolute_difference_as_percent_of_the_mean_size": 54.3, "mean_absolute_difference_in_changes_between_members_as_percent_of_their_mean_size": 6.1}, "r²SCAN-D4 against ωB97M-V": {"on_each_member's_sign": {"agree": 3, "disagree": 1, "too_close_to_tell": 1}, "on_each_pair's_order": {"agree": 7, "disagree": 0, "too_close_to_tell": 3}, "mean_difference": -0.19, "mean_absolute_difference_as_percent_of_the_mean_size": 206.5, "mean_absolute_difference_in_changes_between_members_as_percent_of_their_mean_size": 10.6}, "B2GP-PLYP-D3(BJ) against ωB97M-V": {"on_each_member's_sign": {"agree": 3, "disagree": 0, "too_close_to_tell": 2}, "on_each_pair's_order": {"agree": 8, "disagree": 0, "too_close_to_tell": 2}, "mean_difference": 0.026, "mean_absolute_difference_as_percent_of_the_mean_size": 28.3, "mean_absolute_difference_in_changes_between_members_as_percent_of_their_mean_size": 4.5}, "CCSD(T) against ωB97M-V": {"on_each_member's_sign": {"agree": 3, "disagree": 0, "too_close_to_tell": 2}, "on_each_pair's_order": {"agree": 7, "disagree": 0, "too_close_to_tell": 3}, "mean_difference": -0.05, "mean_absolute_difference_as_percent_of_the_mean_size": 54.3, "mean_absolute_difference_in_changes_between_members_as_percent_of_their_mean_size": 9.1}}}, {"quantity": "the threshold at 0 K of dissociative ionisation, in eV", "methods_and_checks": ["A threshold is the least energy that an electron has to bring for the parts at rest, with no barrier or resonance calculated, and a negative one means that the step gives out energy. Single points in PySCF, in a triple-zeta basis with diffuse functions (quadruple zeta for CCSD(T)), on ωB97X-D3(BJ) structures, with a shared spin–orbit shift and, unless the value is vertical, zero-point energy. A member may never have been made. Each ion has the lowest form that any start reached. Other isomers weren't searched for, and may lie lower. The check that follows covers only the members that are marked as within it. On 16 measured thresholds of dissociative ionisation (of halomethanes, three hydrides and three carbonyls), ωB97M-V is off by a mean of 0.25 eV (2.1%), which passes the limit of 3% that was set beforehand, as do its trends."], "members": [{"member": "e⁻ + SiMeI3 → SiMeI2⁺ + I + 2 e⁻ (X = Me)", "ωB97M-V": 9.94, "PBE0-D3(BJ)": 10.03, "r²SCAN-D4": 9.96, "B2GP-PLYP-D3(BJ)": 9.94, "CCSD(T)": 9.94}, {"member": "e⁻ + SiFI3 → SiFI2⁺ + I + 2 e⁻ (X = F)", "ωB97M-V": 10.49, "PBE0-D3(BJ)": 10.6, "r²SCAN-D4": 10.54, "B2GP-PLYP-D3(BJ)": 10.48, "CCSD(T)": 10.45}, {"member": "e⁻ + SiClI3 → SiClI2⁺ + I + 2 e⁻ (X = Cl)", "ωB97M-V": 10.23, "PBE0-D3(BJ)": 10.33, "r²SCAN-D4": 10.24, "B2GP-PLYP-D3(BJ)": 10.23, "CCSD(T)": 10.2}, {"member": "e⁻ + SiBrI3 → SiBrI2⁺ + I + 2 e⁻ (X = Br)", "ωB97M-V": 10.14, "PBE0-D3(BJ)": 10.23, "r²SCAN-D4": 10.13, "B2GP-PLYP-D3(BJ)": 10.13, "CCSD(T)": 10.1}, {"member": "e⁻ + SiI4 → SiI3⁺ + I + 2 e⁻ (X = I)", "ωB97M-V": 10.0, "PBE0-D3(BJ)": 10.07, "r²SCAN-D4": 9.96, "B2GP-PLYP-D3(BJ)": 9.96, "CCSD(T)": 9.93}], "agreement": {"margin": 0.05, "all methods": {"on_each_member's_sign": {"agree": 5, "disagree": 0}, "on_each_pair's_order": {"agree": 9, "disagree": 0, "too_close_to_tell": 1}}, "PBE0-D3(BJ) against ωB97M-V": {"on_each_member's_sign": {"agree": 5, "disagree": 0}, "on_each_pair's_order": {"agree": 9, "disagree": 0, "too_close_to_tell": 1}, "mean_difference": 0.092, "mean_absolute_difference_as_percent_of_the_mean_size": 0.9, "mean_absolute_difference_in_changes_between_members_as_percent_of_their_mean_size": 6.8}, "r²SCAN-D4 against ωB97M-V": {"on_each_member's_sign": {"agree": 5, "disagree": 0}, "on_each_pair's_order": {"agree": 9, "disagree": 0, "too_close_to_tell": 1}, "mean_difference": 0.006, "mean_absolute_difference_as_percent_of_the_mean_size": 0.3, "mean_absolute_difference_in_changes_between_members_as_percent_of_their_mean_size": 15.8}, "B2GP-PLYP-D3(BJ) against ωB97M-V": {"on_each_member's_sign": {"agree": 5, "disagree": 0}, "on_each_pair's_order": {"agree": 9, "disagree": 0, "too_close_to_tell": 1}, "mean_difference": -0.012, "mean_absolute_difference_as_percent_of_the_mean_size": 0.1, "mean_absolute_difference_in_changes_between_members_as_percent_of_their_mean_size": 6.8}, "CCSD(T) against ωB97M-V": {"on_each_member's_sign": {"agree": 5, "disagree": 0}, "on_each_pair's_order": {"agree": 9, "disagree": 0, "too_close_to_tell": 1}, "mean_difference": -0.036, "mean_absolute_difference_as_percent_of_the_mean_size": 0.4, "mean_absolute_difference_in_changes_between_members_as_percent_of_their_mean_size": 11.3}}}, {"quantity": "the threshold at 0 K of dissociative attachment, with the electron on what remains, in eV", "methods_and_checks": ["A threshold is the least energy that an electron has to bring for the parts at rest, with no barrier or resonance calculated, and a negative one means that the step gives out energy. Single points in PySCF, in a triple-zeta basis with diffuse functions (quadruple zeta for CCSD(T)), on ωB97X-D3(BJ) structures, with a shared spin–orbit shift and, unless the value is vertical, zero-point energy. A member may never have been made. Each ion has the lowest form that any start reached. Other isomers weren't searched for, and may lie lower. Thresholds of attachment aren't checked against measurements."], "members": [{"member": "e⁻ + SiMeI3 → SiMeI2⁻ + I (X = Me)", "ωB97M-V": 0.33, "PBE0-D3(BJ)": 0.55, "r²SCAN-D4": 0.53, "B2GP-PLYP-D3(BJ)": 0.52, "CCSD(T)": 0.35}, {"member": "e⁻ + SiFI3 → SiFI2⁻ + I (X = F)", "ωB97M-V": -0.26, "PBE0-D3(BJ)": -0.03, "r²SCAN-D4": -0.04, "B2GP-PLYP-D3(BJ)": -0.05, "CCSD(T)": -0.17}, {"member": "e⁻ + SiClI3 → SiClI2⁻ + I (X = Cl)", "ωB97M-V": -0.4, "PBE0-D3(BJ)": -0.18, "r²SCAN-D4": -0.21, "B2GP-PLYP-D3(BJ)": -0.2, "CCSD(T)": -0.33}, {"member": "e⁻ + SiBrI3 → SiBrI2⁻ + I (X = Br)", "ωB97M-V": -0.48, "PBE0-D3(BJ)": -0.26, "r²SCAN-D4": -0.3, "B2GP-PLYP-D3(BJ)": -0.29, "CCSD(T)": -0.42}, {"member": "e⁻ + SiI4 → SiI3⁻ + I (X = I)", "ωB97M-V": -0.57, "PBE0-D3(BJ)": -0.35, "r²SCAN-D4": -0.39, "B2GP-PLYP-D3(BJ)": -0.37, "CCSD(T)": -0.52}], "agreement": {"margin": 0.05, "all methods": {"on_each_member's_sign": {"agree": 4, "disagree": 0, "too_close_to_tell": 1}, "on_each_pair's_order": {"agree": 10, "disagree": 0}}, "PBE0-D3(BJ) against ωB97M-V": {"on_each_member's_sign": {"agree": 4, "disagree": 0, "too_close_to_tell": 1}, "on_each_pair's_order": {"agree": 10, "disagree": 0}, "mean_difference": 0.222, "mean_absolute_difference_as_percent_of_the_mean_size": 54.4, "mean_absolute_difference_in_changes_between_members_as_percent_of_their_mean_size": 1.0}, "r²SCAN-D4 against ωB97M-V": {"on_each_member's_sign": {"agree": 4, "disagree": 0, "too_close_to_tell": 1}, "on_each_pair's_order": {"agree": 10, "disagree": 0}, "mean_difference": 0.194, "mean_absolute_difference_as_percent_of_the_mean_size": 47.5, "mean_absolute_difference_in_changes_between_members_as_percent_of_their_mean_size": 5.0}, "B2GP-PLYP-D3(BJ) against ωB97M-V": {"on_each_member's_sign": {"agree": 4, "disagree": 0, "too_close_to_tell": 1}, "on_each_pair's_order": {"agree": 10, "disagree": 0}, "mean_difference": 0.198, "mean_absolute_difference_as_percent_of_the_mean_size": 48.5, "mean_absolute_difference_in_changes_between_members_as_percent_of_their_mean_size": 2.5}, "CCSD(T) against ωB97M-V": {"on_each_member's_sign": {"agree": 5, "disagree": 0}, "on_each_pair's_order": {"agree": 10, "disagree": 0}, "mean_difference": 0.058, "mean_absolute_difference_as_percent_of_the_mean_size": 14.2, "mean_absolute_difference_in_changes_between_members_as_percent_of_their_mean_size": 7.9}}}]}